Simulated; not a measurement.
{"formula": "Fe9Rh7", "space_group": "Pm-3m", "property": "electric field gradients and quadrupole couplings", "method": {"name": "r²SCAN", "program": "dft", "known_error": "In our tests on 74 crystals, none a known magnet or with a U, 83 quadrupole couplings lay typically 10% from the measured ones, but small ones can be far off, and in four salts with nearly degenerate d orbitals Fe's Mössbauer splittings were mostly 1.6 to 3 times too large."}, "notes": ["The gradients are for atoms at rest. Vzz is the tensor's principal value of largest size. A site's number counts its element's sites in the structure's order.", "The gradients are those of the magnetic state, whose order, uneven filling of the orbitals or slight distortion can give a site a gradient or an asymmetry that the structure's symmetry forbids. Where it makes a site's atoms differ, the largest is given.", "The remaining notes are on the crystal's structure and ground state.", "r²SCAN can give a metal moments that are too large, or that the real one lacks, and can choose the wrong order."], "caution": "Some of these results are doubtful; see the notes after them.", "structure": {"cell": {"a": 5.96}, "sites": [["Fe", "1a", 0, 0, 0], ["Fe", "8g", 0.2473, 0.2473, 0.2473], ["Rh", "1b", 0.5, 0.5, 0.5], ["Rh", "3c", 0, 0.5, 0.5], ["Rh", "3d", 0.5, 0, 0]], "relaxed_in": "r²SCAN", "starting_structure": "a guess, made by putting other elements into another crystal's structure, and relaxing or resizing it with learned potentials"}, "values": {"sites": {"Fe1": {"Vzz_1e21_V_per_m2": 0.0}, "Fe2": {"Vzz_1e21_V_per_m2": -0.89, "asymmetry": 0.0, "Vzz_axis": "along ⟨111⟩ (along its bonds to Fe and Rh)"}, "Rh1": {"Vzz_1e21_V_per_m2": 0.0}, "Rh2": {"Vzz_1e21_V_per_m2": -1.15, "asymmetry": 0.0}, "Rh3": {"Vzz_1e21_V_per_m2": -0.75, "asymmetry": 0.0}}}, "ground_state": {"method": "r²SCAN", "program": "dft", "energy_above_hull_meV_per_atom": 0, "magnetic_order": "ferromagnetic"}, "notes_on_the_results": {"notes": ["By Löwdin's projections, Fe2's d orbitals hold 6.46 electrons, and dxy + dx²−y² − (dxz + dyz)/2 − dz² is −0.08, with z along the axis of Vzz. These counts move charge from anions to cations, so they compare only between sites with like neighbours, and to about 0.03 electron. A positive imbalance makes Vzz more positive, but uneven p orbitals, which aren't counted, often outweigh it.", "At Rh2 and Rh3, a coarser mesh of k-points may change the gradient by up to a quarter, or by 0.04 × 10²¹ V/m² where it is small.", "The remaining notes are on the crystal's structure and ground state.", "The ground state leaves out spin–orbit coupling, which is strong on Rh, and can change or remove the moments, and with them the order and any gap."]}, "run_times": {"this_property": ["r²SCAN single point with electric field gradients, 2 runs (16 atoms, spin-polarised): 15 s (500 k-points) and 25 s (11×11×11 k-mesh) on 16 vCPUs (AMD EPYC).", "r²SCAN single point (16 atoms, 500 k-points, spin-polarised): 26 s on 16 vCPUs (Intel Xeon).", "Together these used 18 vCPU-minutes."]}}